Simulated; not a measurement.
{"formula": "BaC8", "space_group": "Fddd", "property": "surface energy and work function", "of": {"face": "(0 0 1)", "terminations": ["8 C, with Ba at 2.59 Å beneath it as cut", "Ba, with 8 C at 2.59 Å beneath it as cut"]}, "method": {"name": "r²SCAN on a slab", "program": "dft", "known_error": "In our r²SCAN tests, work functions were 0.2 eV too low on average and up to 0.7 (37 faces of 16 crystals), and five elements' mean surface energies within 21% of measurement; compounds' are untested."}, "notes": ["The surface stress is rough: in our test on one face of a metal, it went from 0.8 to 1.9 N/m with the mesh and the thickness.", "The cut breaks 28.0 Ba–C (2.96 to 3.01 Å) bonds per nm², for the two new faces together.", "The slab's two sides differ, so its energy and stress are their means, and any pair of numbers is in the order of the terminations.", "The slab is bare and stoichiometric. A learned potential (PET-OMat) chose its cut and starting positions, from which r²SCAN relaxed it, with its middle held. A reconstruction may have been missed, and no other thickness was tried."], "caution": "Some of these results are doubtful; see the notes after them.", "structure": {"origin_choice": 2, "cell": {"a": 4.969, "b": 8.61, "c": 20.711}, "sites": [["Ba", "8a", 0.125, 0.125, 0.125], ["C", "32h", 0.1247, 0.2918, 0], ["C", "32h", 0.1246, 0.2916, 0.7475]], "relaxed_in": "r²SCAN", "starting_structure": "a calculated one from the Open Quantum Materials Database", "slab": {"atoms": 18, "thickness_A": 10.4, "surface_cell": {"a": 4.97, "b": 4.97, "gamma": 60.0}}}, "values": {"mean_surface_energy_J_per_m2": 0.37, "work_function_eV": [3.55, 2.71], "mean_tensile_surface_stress_averaged_over_directions_N_per_m": 1.3, "outer_atoms_move_out_from_slab_middle_A": [{"C": 0.08}, {"Ba": -0.07}]}, "ground_state": {"method": "r²SCAN", "program": "dft", "energy_above_hull_meV_per_atom": 0, "magnetic_order": "none"}, "notes_on_the_results": {"notes": ["The atoms of so soft a crystal can stay where the learned potential left them, with forces under the limit, so the outer atoms' moves are unsure.", "Another cut of this face gives 0.51 J/m², as the mean of its two sides.", "Another cut of this face gives 0.52 J/m²."]}, "run_times": {"this_property": ["The learned potential PET-OMat, first guess at the structure, which DFT may not use (18 atoms): 8 s on 4 vCPUs (Intel Xeon).", "The learned potential PET-OMat, screening and relaxations of candidate slabs, 2 runs: 6.3 min (at most 200 atoms, 1 face) and 15 min (at most 112 atoms, 13 faces) on 16 vCPUs (AMD EPYC).", "r²SCAN relaxation in a fixed cell, 3 runs (cell with vacuum): from 29 s (18 atoms, 64 k-points, 5 steps) to 2.0 min (36 atoms, 40 k-points, 8 steps) on 16 vCPUs (Intel Xeon), summing to 3.4 min.", "r²SCAN single point, 6 runs: from 22 s (18 atoms, 121 k-points, cell with vacuum) to 2.3 min (36 atoms, 539 k-points) on 16 vCPUs, summing to 5.2 min.", "Together these used 7.9 vCPU-hours.", "These runs were for 3 cuts of its faces together."]}}